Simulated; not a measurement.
{"formula": "Cu2MgSiSeS3", "space_group": "Cm", "property": "point defect", "of": {"defect": "Si vacancy"}, "method": {"name": "HSE06 supercell at one k-point, with the atoms held where r²SCAN left them after a search in PBEsol, and corrected for its size", "program": "VASP 6.6.1, with our DFT code for the band gap and the permittivities, and pydefect 0.10.1 for the correction"}, "notes": ["Charges from +2 to −4 were calculated, in a supercell of 48 atoms whose images lie 10.1 Å apart. There, at one mean-value k-point, away from Γ, VASP relaxed 50 defect structures with PBEsol, and then, with r²SCAN, the best at each charge that the defect held. A relaxation stops, often at its first step in the second functional, once it is predicted to gain under 4 meV more in the first or 8 meV in the second, and that gain is counted. One that runs out of steps may have up to 50 meV left. The size correction (after Kumagai and Oba) uses a static permittivity of 8.4 to 8.6 by axis.", "The remaining notes are on the crystal's structure and ground state.", "r²SCAN puts Cu's and Ag's filled d levels too high, so such a compound's gap is typically 0.6 to 1.1 eV too narrow, and can close."], "caution": "Some of these results are doubtful; see the notes after them.", "structure": {"cell": {"a": 7.73, "b": 7.718, "c": 6.441, "beta": 126.28}, "sites": [["Cu", "4b", 0, 0.236, 0], ["Mg", "2a", 0.4921, 0, 0.4727], ["Si", "2a", 0.9837, 0, 0.4826], ["Se", "2a", 0.3494, 0, 0.746], ["S", "2a", 0.8867, 0, 0.7336], ["S", "4b", 0.3639, 0.2769, 0.234]], "relaxed_in": "r²SCAN", "starting_structure": "a calculated one from the Open Quantum Materials Database"}, "values": {"host_band_gap_eV": 2.69, "stable_charges": null, "transition_levels": [{"charges": "+2/+1", "above_valence_band_eV": 0.47, "below_conduction_band_eV": 2.21}, {"charges": "+1/-1", "above_valence_band_eV": null, "below_conduction_band_eV": null}, {"charges": "-1/-2", "above_valence_band_eV": 1.38, "below_conduction_band_eV": 1.3}, {"charges": "-2/-3", "above_valence_band_eV": 1.91, "below_conduction_band_eV": 0.78}, {"charges": "-3/-4", "above_valence_band_eV": 2.31, "below_conduction_band_eV": 0.38}]}, "ground_state": {"method": "r²SCAN", "program": "our DFT code", "energy_above_hull_meV_per_atom": 15, "magnetic_order": "none"}, "notes_on_the_results": {"notes": ["VASP then ran HSE06 on seven of the defect's structures and on the perfect cell, with the atoms held. Those are the states that were stable in r²SCAN or might become so, and the hybrid hasn't tested any other charge. The valence-band top is the perfect cell's highest level, moved by r²SCAN's step from its k-point to the true top, and the gap of 2.7 eV is HSE06's by our DFT code.", "At a charge of 0 it was run only without spin, between two states that have spin. So a lower state there may have been missed, and the level that skips it isn't settled.", "As the Fermi level rises through the gap, the defect's charge seems to go from +2 to +1, then −1, then −2, then −3, then −4. (+2/+1) lies 0.47 eV above the valence-band top and 2.21 eV below the conduction-band bottom. (+1/−1) isn't settled, and came out 1.01 eV above the valence-band top and 1.68 eV below the conduction-band bottom. It takes more than one electron at once (negative U), and there the charge 0 lies 0.67 eV higher. (−1/−2) lies 1.38 eV above the valence-band top and 1.30 eV below the conduction-band bottom. (−2/−3) lies 1.91 eV above the valence-band top and 0.78 eV below the conduction-band bottom. (−3/−4) lies 2.31 eV above the valence-band top and 0.38 eV below the conduction-band bottom.", "Counting from the valence-band top, the study from r²SCAN's energies, in the same gap, has (+2/+1) at 0.56 eV; (+1/0) at 0.59 eV; (0/−1) at 0.74 eV; (−1/−2) at 1.55 eV; (−2/−3) at 2.13 eV; (−3/−4) at 2.57 eV. Not all of that study's levels are settled.", "At a charge of −4, its 3 nearest S (at first 2.15 Å away) move about 0.1 Å outwards, and its nearest Se (at first 2.28 Å away) moves about 0.05 Å inwards. At a charge of −3, with one unpaired electron and 47% of the atoms' spin on two S and one Cu, its 3 nearest S (at first 2.15 Å away) move about 0.05 Å outwards, and its nearest Se (at first 2.28 Å away) moves about 0.1 Å inwards. At a charge of −2, with two unpaired electrons and 57% of the atoms' spin on one Se, three S and one Cu, its 3 nearest S (at first 2.15 Å away) move about 0.05 Å outwards, and its nearest Se (at first 2.28 Å away) moves about 0.1 Å inwards. At a charge of −1, with three unpaired electrons and 60% of the atoms' spin on one Se, three S and two Cu, its 3 nearest S (at first 2.15 Å away) move about 0.1 Å outwards, and its nearest Se (at first 2.28 Å away) moves about 0.1 Å inwards. At a charge of +1, with one unpaired electron and 73% of the atoms' spin on one Se and three S, one Se atom nearby moves 2.3 Å, into the empty site, and then has 3 S at 2.35 to 2.43 Å.", "At a charge of −2 at least one starting structure didn't settle, or rearranged the whole cell, and is left out. At a charge of −2 or above, the vacancy's holes can bond the anions around it in many ways. So further starting structures brought those anions together, or moved one towards the empty site. The most promising new structures, if any, were also relaxed in r²SCAN, and count where it finds them clearly lower. A still lower one isn't ruled out.", "Each charge's spin was chosen at a k-point that splits degenerate levels, and in PBEsol unless another came close there, so a higher one may be the true one. At a charge of +1 it has in effect become Se on Si's site beside a vacancy of Se. No barrier to that change was calculated, so a plain vacancy may persist, with other levels. Only the nearest neighbours are listed, so longer bonds may be left out.", "HSE06 often makes so wide a gap too narrow, by a few tenths of an eV or, in the widest, by over 2 eV, so levels may lie further from one edge or both than is given, and one just inside the true gap may be missed."], "on_the_method": {"known_error": "This sort of defect wasn't checked systematically, but donors' levels deeper than 0.1 eV were 0.3 eV from measured ones on average, and anion vacancies' 0.5 eV."}}, "run_times": {"this_property": ["Our DFT code, r²SCAN single point (8 atoms, 60 k-points): 10 s on 4 vCPUs (AMD EPYC).", "Our DFT code, HSE06 single point with band energies (8 atoms, 60 k-points, bands at 3 k-points): 53 s on 16 vCPUs (AMD EPYC).", "Our DFT code, r²SCAN single point with band energies (8 atoms, 128 k-points, bands at 4 k-points): 16 s on 4 vCPUs (AMD EPYC).", "Our DFT code, r²SCAN DFPT Γ-point phonons, permittivity and Born charges with their ground state (8 atoms, 100 k-points, further k-points of its own for the field's response): 38 s on 16 vCPUs (AMD EPYC).", "pydefect, finite-size charge corrections, 63 runs: 2 to 3 s each on 4 vCPUs (AMD EPYC), summing to 2.6 min.", "Its runs, timed or not, include those on the perfect crystal, and the semilocal search for the defect's structures."]}}